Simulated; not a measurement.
{"material": "perovskite CaTiO₃, as a (001) film at −2% biaxial strain", "wanted": "its permittivity, soft modes and gap, as a capacitor's dielectric", "series": ["perovskite ATiO₃, as a (001) film at −2% biaxial strain: A changes", "perovskite CaTiO₃, as a (001) film under biaxial strain: the strain changes", "perovskite CaTiO₃, as a (hkl) film at −2% biaxial strain: the film's plane changes", "perovskite CaMO₃, as a (001) film at −2% biaxial strain: M changes"], "method": "Plane-wave PAW DFT in VASP 6.6.1 (a patched build, r10), at 0 K and without spin, in a neutral periodic cell, Ca₄Ti₄O₁₂. It has a cutoff of 600 eV, mostly the GW potentials, a correction for Pulay stress, and 16 k-points, moved a quarter of a step off Γ. The learned potential PET-MAD searched for distortions from 34 shaken starts, in 2 orientations, and PBEsol relaxed its lowest 2 minima and went on from the lowest. Each functional relaxed the atoms and the lattice itself, and went on downhill wherever a vibration at Γ was unstable, alone or with a strain, whose stiffness was taken from the learned potential. So only distortions with this cell's period were tried. The film is a bulk cell with no surfaces, which can stretch and shear out of its plane. Its strain is counted from the stress-free cell's lattice in the same functional, made cubic at its own volume, and is positive in tension. Force constants are by central differences: along all 57 directions in PBEsol, and along the soft and polar ones (8 in r²SCAN+rVV10 and 13 in the LDA) in the others, with PBEsol's between the rest. Optical permittivities and Born charges are by perturbation theory, which VASP doesn't have for meta-GGAs. So each permittivity that is labelled r²SCAN+rVV10 has that functional's structure and forces, but PBEsol's optical part and Born charges on that structure. For fields of 1 MV/cm, the atoms are relaxed at fixed strain under the field's forces on their zero-field Born charges, with the symmetry that the field leaves. Gaps are on a finer mesh through Γ. A hybrid's is for the r²SCAN+rVV10 structure, as PBEsol's gap there plus the hybrid's change from it on a coarse mesh. The dielectric-dependent hybrid is PBE0 with its share of exact exchange set to 1 over PBEsol's mean optical permittivity there.", "definitions": "Permittivities are relative and at fixed strain, for one domain with classical ions at 0 K, and have no part from moving walls, hopping defects or carriers. a, b and c are the conventional axes of the ideal perovskite structure, as this cell deforms them. Where it shears them, values along a, b and c are along the three perpendicular directions that lie nearest to them. A mean is a third of the trace. A numerical range is for every force constant being 0.1 eV/Å² stiffer or softer, and a permittivity is given as over a value where a direction that carries a dipole is too flat to resolve. The permittivity between two fields is the change in electric displacement over the change in field, each applied to the relaxed cell. An axis's soft mode is the lowest transverse vibration that gives at least a tenth of the ions' permittivity along it, or else the one that gives most. Where several give about a tenth, a slight change in the forces can change which that is. Even with no strain, a film's plane can split equal vibrations, and so their share. A negative frequency is an imaginary one. A polar distortion is one that allows a polarisation which the ions on their ideal sites wouldn't, and may be only a dopant's off-centring. Shifts are from the nearest ideal sites, less the anions' mean shift. Their polarisation has no part from the electrons, and includes that of the atoms that move around a dopant or vacancy, which isn't ferroelectricity. Space groups hold within 0.012 Å, and coordinations are Hoppe's effective ones. A cell's framework is the bonds of the cations on Ti's sites, up to 1.3 times each one's mean length. The cell counts as its phase while it keeps most of the ideal framework's bonds, gains few others, and keeps roughly its shape, so it may be tilted, distorted, or rebuilt around a dopant.", "known_errors": ["Against measurements, where the first method is judged by marks that were set beforehand. In these checks alone, a cell with any polar distortion counts as having a 1/ε of 0, since none of the measured crystals is ferroelectric.", "1/ε of titanates and KTaO₃ at room temperature, in r²SCAN+rVV10, PBEsol and the LDA: 5 values are off by a mean 46%, 61% and 32%, or with signs −43%, −61% and −12% (mark 20%). That misses. Scored again afterwards, with each polar cell's own permittivity: 5 values are off by a mean 36%, 42% and 32%, or with signs −33%, −41% and −12%.", "1/ε of rutile, titanates and BaZrO₃ under 50 K, in r²SCAN+rVV10, PBEsol and the LDA: 6 values are off by a mean 32%, 49% and 31%, or with signs −27%, −49% and −2.7% (mark 20%). That misses.", "1/ε between undoped oxides or their axes, in r²SCAN+rVV10, PBEsol and the LDA: 20 changes are off by 23%, 24% and 26% of their mean size (mark 50%); the sign is right in 20, 20 and 20 of 20 (mark 80%). That passes. Scored again afterwards, with each polar cell's own permittivity: 20 changes are off by 24%, 26% and 26% of their mean size; the sign is right in 20, 19 and 20 of 20.", "Whether a crystal, alloy or strained film is ferroelectric when cold, in r²SCAN+rVV10, PBEsol and the LDA: it's right in 17, 15 and 17 of 19 (mark 80%). That passes.", "Anatase's soft mode under strain, with no measurement on strained rutile, in r²SCAN+rVV10, PBEsol and the LDA: 3 changes are off by 113%, 121% and 62% of their mean size (mark 50%); the sign is right in 3, 3 and 3 of 3 (mark 100%). That misses.", "SrTiO₃'s permittivity between ±1 MV/cm at room temperature, from a fit that is probably extrapolated, and which of two directions in rutile a field lowers more, in r²SCAN+rVV10, PBEsol and the LDA: 1 value is off by 39%, 54% and 17%, or with signs 39%, 54% and 17% (mark 30%); the sign is right in 1, 1 and 1 of 1 (mark 100%). That misses.", "Undoped oxides' soft modes at room temperature, in r²SCAN+rVV10, PBEsol and the LDA: 11 values are off by a mean 17%, 27% and 15%, or with signs −14%, −27% and −9% (mark 15%). That misses.", "Lattice constants from rutile to RuO₂, IrO₂ and SnO₂, in r²SCAN+rVV10, PBEsol and the LDA: 6 changes are off by 10%, 17% and 16% of their mean size (mark 20%); the sign is right in 6, 6 and 6 of 6 (mark 100%). That passes.", "Undoped oxides' lattice constants at room temperature, in r²SCAN+rVV10, PBEsol and the LDA: 12 values are off by a mean 0.2%, 0.3% and 1.2%, or with signs −0.2%, −0.3% and −1.2% (mark 0.5%). That passes.", "Undoped oxides' optical permittivity, which for the first method is PBEsol's on its structure, in r²SCAN+rVV10, PBEsol and the LDA: 7 values are off by a mean 15%, 16% and 15%, or with signs 15%, 16% and 15% (mark 10%). That misses.", "Undoped oxides' gaps, mostly optical ones, in HSE06, the dielectric-dependent hybrid, r²SCAN+rVV10, PBEsol and the LDA: 18 values are off by a mean 8%, 6%, 29%, 42% and 40%, or with signs −2.6%, 3.0%, −29%, −42% and −40% (mark 10%); 11 changes are off by 38%, 20%, 38%, 48% and 43% of their mean size (mark 50%); the sign is right in 10, 11, 10, 9 and 10 of 11 (mark 80%). That passes.", "Undoped CaTiO₃'s permittivity in r²SCAN+rVV10 is about 290 to 590 along its axes, against a measured 170 at room temperature (quoted by Železný and others).", "A ferroelectric cell's permittivity is that of one frozen domain. So a dopant or strain that makes it more polar can lower it here, and yet raise it at room temperature, by bringing the Curie point nearer. No such permittivity has a check against measurements.", "A finer k-mesh moved a soft mode's force constant by up to 0.1 eV/Å² in rutile, anatase and SrTiO₃, which is about 3% of a permittivity of 100, and 30% of one of 1,000. Equivalent axes can differ by as much. Four cases were repeated whole on finer meshes, which moved their gaps by under 1%.", "In the first 63 repeats in Quantum ESPRESSO, with other potentials, PBEsol's 1/ε differed by a median 3%. Soft crystals differed more: KTaO₃'s permittivity was about 330 here and 2,500 there, and BaO's 109 and 75.", "The learned potential slightly favours polar forms. Of the first 135 cells that were searched again from another seed, two ended lower, by 1 and 4 meV per formula unit. "], "doubts": ["Some of these results are doubtful; see the notes after them."], "static_permittivity_normal_to_the_film": {"r²SCAN+rVV10": 73.5, "PBEsol": 58.6, "LDA": 140}, "static_permittivity_along_a_b_c": {"r²SCAN+rVV10": [72.6, 73.5, 73.5], "PBEsol": [76.6, 78.1, 58.6], "LDA": [64.2, 68.4, 140]}, "mean_static_permittivity": {"r²SCAN+rVV10": 73.2, "PBEsol": 71.1, "LDA": 90.9}, "optical_permittivity_along_a_b_c": {"PBEsol on the r²SCAN+rVV10 structure": [6.2, 6.19, 5.86], "PBEsol": [6.17, 6.16, 5.78], "LDA": [6.27, 6.26, 6.06]}, "normal to the film": {"static_permittivity's_numerical_range": {"r²SCAN+rVV10": [71.0, 76.4], "PBEsol": [56.8, 60.5], "LDA": [132, 149]}, "permittivity_between_fields_of_±1_MV_per_cm": {"r²SCAN+rVV10": 296, "PBEsol": 68.1, "LDA": 253}, "polarisation_gained_in_each_field_uC_per_cm2": {"r²SCAN+rVV10": [5.13, 47.08], "PBEsol": [4.38, 7.51], "LDA": [7.59, 37.09]}, "energy_stored_in_each_field_J_per_cm3": {"r²SCAN+rVV10": [2.39, 2.49], "PBEsol": [2.09, 4.36], "LDA": [3.32, 3.42]}}, "soft_mode_along_a_b_c_per_cm": {"r²SCAN+rVV10": [159, 147, 132], "PBEsol": [155, 142, 132], "LDA": [205, 157, 114]}, "its_share_of_the_ions'_permittivity": {"r²SCAN+rVV10": [0.11, 0.17, 0.47], "PBEsol": [0.12, 0.26, 0.34], "LDA": [0.63, 0.26, 0.81]}, "the_cell's_lowest_and_highest_optical_vibration_per_cm": {"PBEsol": [124, 824]}, "gap_eV": {"r²SCAN+rVV10": 3.04, "PBEsol": 2.64, "LDA": 2.53, "HSE06": 4.19, "dielectric-dependent hybrid": 4.13}, "dielectric-dependent_hybrid's_share_of_exact_exchange": 0.164, "space_group": {"r²SCAN+rVV10": "Pm, with a polar distortion", "PBEsol": "Pm, with a polar distortion", "LDA": "Pm, with a polar distortion"}, "a_b_c_A": {"r²SCAN+rVV10": [3.733, 3.733, 3.886], "PBEsol": [3.728, 3.728, 3.887], "LDA": [3.692, 3.692, 3.835]}, "angles_deg": {"r²SCAN+rVV10": [90.0, 90.9, 90.0], "PBEsol": [90.0, 91.1, 90.0], "LDA": [90.0, 91.1, 90.0]}, "volume_per_formula_unit_A3": {"r²SCAN+rVV10": 54.14, "PBEsol": 54.01, "LDA": 52.26}, "mean_polar_shift_of_Ti_along_a_b_c_A": {"r²SCAN+rVV10": [0.0, 0.0, 0.091], "PBEsol": [0.002, 0.0, 0.104], "LDA": [0.0, 0.0, 0.062]}, "polarisation_of_the_ions'_shifts_by_formal_charges_uC_per_cm2": {"r²SCAN+rVV10": 13.7, "PBEsol": 15.6, "LDA": 9.4}, "mean_angle_at_the_anions_that_join_octahedra_deg": {"r²SCAN+rVV10": 153.2, "PBEsol": 152.6, "LDA": 152.1}, "as_a_film": {"normal_along_a_b_c": [0.01, 0.0, 1.0], "mean_stress_in_the_plane_GPa": {"r²SCAN+rVV10": -7.3, "PBEsol": -6.7, "LDA": -7.7}, "energy_over_the_stress-free_cell_meV_per_formula_unit": {"r²SCAN+rVV10": 49.8, "PBEsol": 45.6, "LDA": 50.1}}, "what_explains_them_in_r²SCAN+rVV10": {"by_element": {"Ca": {"mean_bond_A": 2.433, "shortest_bond_A": 2.278, "coordination": 7.5, "largest_shift_A": 0.3, "mean_PBEsol_born_charge_along_a_b_c_e": [2.43, 2.4, 2.5]}, "Ti": {"mean_bond_A": 1.933, "shortest_bond_A": 1.887, "coordination": 5.8, "largest_shift_A": 0.09, "mean_PBEsol_born_charge_along_a_b_c_e": [6.93, 6.96, 6.18]}, "O": {"largest_shift_A": 0.47, "mean_PBEsol_born_charge_along_a_b_c_e": [-3.12, -3.12, -2.89]}}, "framework's_bonds": {"ideal": 24, "lost": 0, "new": 0}, "valence_edge": {"over_the_mean_potential_at_the_oxygen_cores_eV": 121.83, "elements'_shares": {"O": 0.94}}, "conduction_edge": {"over_the_mean_potential_at_the_oxygen_cores_eV": 124.88, "elements'_shares": {"Ti": 0.93, "O": 0.05}}}, "changes": {"from": "perovskite CaTiO₃, as a (001) film at 0% biaxial strain", "1000 over the static permittivity normal to the film": {"r²SCAN+rVV10": 11.6, "PBEsol": 16.4, "LDA": 2.1, "methods_agree_on_the_sign": "yes"}, "1000 over the mean static permittivity": {"r²SCAN+rVV10": 11.4, "PBEsol": 13.2, "LDA": 5.8, "methods_agree_on_the_sign": "yes"}, "the permittivity between fields of ±1 MV/cm normal to the film": {"r²SCAN+rVV10": 107.0, "PBEsol": -137.9, "LDA": 108.0, "methods_agree_on_the_sign": "no"}, "the gap, in eV": {"r²SCAN+rVV10": 0.2, "PBEsol": 0.22, "LDA": 0.11, "HSE06": 0.22, "dielectric-dependent hybrid": 0.26, "methods_agree_on_the_sign": "yes"}}, "r²SCAN+rVV10_structure": {"cell_A": [[3.672, 0.0, 3.886], [-3.794, 0.0, 3.886], [0.0, -7.465, 0.0]], "fractional_positions": {"Ca": "0.9986 0.9607 0.5000; 0.0096 0.0491 0.0000; 0.5114 0.4587 0.5000; 0.4900 0.5432 0.0000", "Ti": "0.0061 0.5103 0.7521; 0.0061 0.5103 0.2479; 0.5104 0.0057 0.7491; 0.5104 0.0057 0.2509", "O": "0.0789 0.5083 0.5000; 0.9141 0.4835 0.0000; 0.2870 0.2863 0.7976; 0.4172 0.0252 0.5000; 0.2870 0.2863 0.2024; 0.5805 0.9697 0.0000; 0.2045 0.7864 0.7889; 0.2045 0.7864 0.2111; 0.7862 0.2057 0.7116; 0.7055 0.7064 0.7041; 0.7862 0.2057 0.2884; 0.7055 0.7064 0.2959"}}, "notes_on_the_results": {"doubts": ["The functionals differ more than twofold on the static permittivity normal to the film.", "In r²SCAN+rVV10 and the LDA a field of 1 MV/cm seems to switch the cell to another polarisation or form, which may even lie slightly lower, so the permittivity between the fields includes that jump, and may not be reversible.", "In r²SCAN+rVV10, PBEsol and the LDA the cell is polar, so its permittivity may be a frozen ferroelectric's, and far from that at room temperature."]}, "run_times": ["a search with the learned potential PET-MAD, 2 runs (20 atoms): 60 to 93 s each on 16 vCPUs (AMD EPYC, Intel Xeon).", "PBEsol relaxation in VASP, 5 runs (20 atoms): 82 to 309 s each on 16 vCPUs (AMD EPYC, Intel Xeon).", "PBEsol forces on displaced atoms in VASP, 6 runs (20 atoms): 582 to 849 s each on 16 vCPUs (AMD EPYC, Intel Xeon).", "r²SCAN+rVV10 relaxation in VASP, 2 runs (20 atoms): 558 to 630 s each on 16 vCPUs (AMD EPYC).", "PBEsol permittivity and Born charges by perturbation theory in VASP, 3 runs (20 atoms): 446 to 872 s each on 16 vCPUs (AMD EPYC, Intel Xeon).", "r²SCAN+rVV10 forces on displaced atoms in VASP, 6 runs (20 atoms): 467 to 1,066 s each on 16 vCPUs (AMD EPYC, Intel Xeon).", "r²SCAN+rVV10 relaxation under constant forces in VASP, 4 runs (20 atoms): 907 to 1,357 s each on 16 vCPUs (AMD EPYC, Intel Xeon).", "r²SCAN+rVV10 levels on a fine mesh in VASP (20 atoms): 412 s on 16 vCPUs (AMD EPYC).", "PBEsol relaxation under constant forces in VASP, 2 runs (20 atoms): 138 to 307 s each on 16 vCPUs (AMD EPYC, Intel Xeon).", "PBEsol levels on a fine mesh in VASP, 3 runs (20 atoms): 107 to 180 s each on 16 vCPUs (AMD EPYC, Intel Xeon).", "LDA relaxation in VASP, 2 runs (20 atoms): 141 to 233 s each on 16 vCPUs (AMD EPYC).", "LDA forces on displaced atoms in VASP, 5 runs (20 atoms): 151 to 623 s each on 16 vCPUs (AMD EPYC).", "LDA permittivity and Born charges by perturbation theory in VASP (20 atoms): 478 s on 16 vCPUs (AMD EPYC).", "LDA relaxation under constant forces in VASP, 2 runs (20 atoms): 253 to 285 s each on 16 vCPUs (AMD EPYC, Intel Xeon).", "LDA levels on a fine mesh in VASP (20 atoms): 160 s on 16 vCPUs (AMD EPYC).", "HSE06 single point in VASP, 2 runs (20 atoms): 244 to 455 s each on 32 vCPUs (AMD EPYC, Intel Xeon).", "dielectric-dependent hybrid single point in VASP (20 atoms): 383 s on 32 vCPUs (AMD EPYC)."]}